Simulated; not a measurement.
{"formula": "CdZnTe2", "space_group": "P-4m2", "property": "point defect", "of": {"defect": "Cd vacancy"}, "method": {"name": "r²SCAN+rVV10 supercell at one k-point, searched from several starting structures in PBEsol, corrected for its size, and set against HSE06's band edges", "program": "VASP 6.6.1, with our DFT code for the band edges and the permittivity, and pydefect 0.10.1 for the correction", "known_error": "This sort of defect wasn't checked systematically, but donors' levels deeper than 0.1 eV were 0.4 eV from measured ones on average, and anion vacancies' 0.6 eV, and localised holes were up to 0.8 eV too deep; formation energies were 0.5 eV off for Schottky and Frenkel pairs, nearly all in halides, and a like calculation of neutral oxygen vacancies was 0.8 eV off."}, "notes": ["Charges from +4 to −2 were calculated, in a supercell of 48 atoms whose images lie 11.8 Å apart. There, at one mean-value k-point, away from Γ, VASP relaxed 29 defect structures with PBEsol, and then, with r²SCAN+rVV10, the best at each charge that the defect held. A relaxation stops, often at its first step in the second functional, once it is predicted to gain under 4 meV more in the first or 8 meV in the second, and that gain is counted. One that runs out of steps may have up to 50 meV left. The size correction (after Kumagai and Oba) uses a static permittivity of 10.4 to 10.6 by axis.", "At a charge of 0 or above, the vacancy's holes can bond the anions around it in many ways. So further starting structures brought those anions together, or moved one towards the empty site. The most promising new structures, if any, were also relaxed in r²SCAN+rVV10, and count where it finds them clearly lower. A still lower one isn't ruled out.", "The remaining notes are on the crystal's structure and ground state.", "The gap in r²SCAN+rVV10 is typically 20 to 30% too narrow, by our tests.", "With spin–orbit coupling a gap in r²SCAN+rVV10 is usually too narrow, so it needn't be nearer the real one than the gap without."], "caution": "Some of these results are doubtful; see the notes after them.", "values": {"host_band_gap_eV": 1.82, "stable_charges": [0, -1, -2], "transition_levels": [{"charges": "0/-1", "above_valence_band_eV": null, "below_conduction_band_eV": null}, {"charges": "-1/-2", "above_valence_band_eV": 0.58, "below_conduction_band_eV": 1.24}], "formation_energy_with_fermi_level_at_valence_band_top_eV": {"+2": 2.03, "0": 1.86, "-1": 1.96, "-2": 2.54}, "formation_energy_with_fermi_level_in_mid_gap_eV": 0.72, "growth_for_these_energies": {"favours_the_defect": "most", "chemical_potentials_from_elements_at_0_K_eV": {"Cd": -1.03}, "in_equilibrium_with": ["the phases into which the crystal would decompose, in its place", "elemental Te", "solid CdTe from the Materials Project"]}, "opposite_growth": {"chemical_potentials_from_elements_at_0_K_eV": {"Cd": 0.0}, "in_equilibrium_with": ["the phases into which the crystal would decompose, in its place", "elemental Cd"], "adds_to_formation_energy_eV": 1.03}, "unpaired_electrons": {"0": 0, "-1": 1, "-2": 0}}, "structure": {"cell": {"a": 4.436, "c": 6.346}, "sites": [["Cd", "1a", 0, 0, 0], ["Zn", "1c", 0.5, 0.5, 0.5], ["Te", "2g", 0, 0.5, 0.2705]], "relaxed_in": "r²SCAN+rVV10", "starting_structure": "an ordered model of a disordered alloy, made by putting other elements into a structure from the Materials Project or the Crystallography Open Database and relaxing it with the learned potential PET-OMat"}, "ground_state": {"method": "r²SCAN+rVV10", "program": "our DFT code", "energy_above_hull_meV_per_atom": 12, "magnetic_order": "none"}, "notes_on_the_results": {"notes": ["Aligned by the mean electrostatic potential, HSE06's valence-band top lies 0.24 eV below r²SCAN+rVV10's, and its conduction-band bottom 0.21 eV above r²SCAN+rVV10's, whose gap is 1.37 eV with the supercell's settings. These values leave out spin–orbit coupling, which narrows the ground state's gap by 0.27 eV. Unless it is said below, a deep level stays put while those edges move, so its depth changes by that edge's shift.", "The level (0/−1) isn't settled, since if the localised hole comes out too deep, it comes out too near the valence band. The crossing (0/−2) doesn't depend on that, and lies 0.34 eV above the valence-band top. At the level (−1/−2) the hole is localised on a single Te (one with 1 Cd and 2 Zn neighbours), though it is at the point of spreading. Its energy is taken from the orbital that it empties, in the distorted cell with that orbital filled, since r²SCAN would spread it out, and moves with the valence-band top from r²SCAN to HSE06. In our tests holes that spread this far over their neighbours came out 0.2 to 0.3 eV too deep in a cell of the usual size. No positive state was found to be stable in the gap (though the crossing (+2/0) lies only 0.09 eV inside the valence band).", "At a charge of −2, its 4 nearest Te (at first 2.80 Å away) move about 0.3 Å inwards. At a charge of 0, its 4 nearest Te (at first 2.80 Å away) move by 0.2 to 0.6 Å inwards, and two Te have formed a bond of 2.87 Å. At a charge of −1 the defect has the localised hole. 44% of its orbital is on one Te, with 14% on another Te nearby. The first Te's 2 bonds to Zn, of 2.61 Å, lengthen by 0.07 Å, and its bond to Cd, of 2.77 Å, lengthens by 0.07 Å. The Te moves 0.23 Å relative to those neighbours.", "At a charge of +2 it or the atoms near it can rearrange, but the best such structure that was found misses being stable by 0.17 eV where it comes nearest: one Te atom nearby moves 3.4 Å, into the empty site, and then has 3 Te at 2.88 to 3.01 Å.", "These energies put the crystal 12 meV per atom above its competing phases of other formulas, which is within the functional's error, so it is taken as level with them, which narrows the chemical potentials' range or fixes them.", "The following capture's numbers are only for information, and aren't settled, since the carrier is loosely trapped, and in GaN such a one's emission came out 0.8 eV too low. At a charge of −1 the defect can capture an electron from the conduction-band bottom, which frees 1.24 eV. The atoms then move, by 4.8 amu^½ Å in mass-weighted distance, and give 0.22 eV to phonons, so the emission peaks at 1.02 eV. Of that relaxation, 0.05 eV is the correction for the cell's size, mostly for the ions' polarisation beyond it. The motion and its forces are only those within the cell. By the forces that set off that motion, the phonons' mean energy is 14 meV, and so the Huang–Rhys factor is 16. That makes the band 0.13 eV wide at half its height in the cold, and 0.25 eV at 300 K. The two states' parabolas cross 1.2 eV up, which is the classical barrier to capture without light. Any error in HSE06's gap passes into these energies.", "These numbers aren't settled, and are only for information. Counted from the valence-band top, the runs put the level (0/−1) at 0.10 eV.", "With the Fermi level less than 0.55 eV below the conduction-band bottom its energy is below zero, so it would form until it had pushed the Fermi level back.", "The charge −1 is stable by only 0.24 eV, which is within this method's error, so it may not be stable at all. Only the nearest neighbours are listed, so longer bonds may be left out.", "The remaining notes are on the crystal's structure and ground state.", "Another structure of this formula, one from the Materials Project in space group I-42d, lies 8 meV per atom below the crystal."]}, "run_times": {"this_property": ["Our DFT code, r²SCAN single point, 2 runs (4 atoms): 5 s (72 k-points) and 7 s (294 k-points) on 4 vCPUs (AMD EPYC).", "Our DFT code, r²SCAN single point with band energies, 3 runs (4 atoms): from 4 s (72 k-points, bands at 13 k-points) to 10 s (72 k-points, bands at 66 k-points) on 4 vCPUs (AMD EPYC), summing to 18 s.", "Our DFT code, HSE06 single point with band energies (4 atoms, 108 k-points, bands at 2 k-points): 22 s on 16 vCPUs (Intel Xeon).", "Our DFT code, r²SCAN DFPT Γ-point phonons, permittivity and Born charges with their ground state (4 atoms, 245 k-points, 700-point k-mesh for the density and further k-points of its own for the field's response): 1.8 min on 4 vCPUs (Intel Xeon Platinum 8375C).", "pydefect, finite-size charge corrections, 33 runs: 2 to 3 s each on 4 vCPUs, summing to 72 s.", "Its runs, timed or not, include those on the perfect crystal, and any on an element, but not those behind its hull of competing phases."]}}